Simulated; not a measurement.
{"formula": "LaCu3In2", "space_group": "Cmmm", "property": "relaxed structure and formation energy", "method": {"name": "r²SCAN", "program": "dft", "known_error": "On alloys and other crystals with few anions or none in our tests, it missed measured formation enthalpies by 0.05 eV per atom and volumes by 1.5% on average. Its competing phases and elements may have used any of our builds. Put on one zero, their energies agreed within 0.13 meV per atom in nine of ten, but about one magnetic run in fifty ended in another state."}, "notes": ["A learned potential took the relaxation's first steps, and DFT finished it. No distortion of lower symmetry was looked for, except any that an order of spins or orbitals brings, so the crystal may be unstable against one.", "The hull is built from a list of measured and predicted phases of these elements, in the same method. Most of those were relaxed by a learned potential and then loosely by DFT, which in a few left the potential's cell as it was.", "In our tests the cohesive energies of 22 transition metals missed by 0.4 eV per atom on average, and a compound carries its elements' errors in proportion.", "The states at the Fermi level are averaged over about 0.1 eV.", "A label such as Cu1 counts that element's sites, in the structure's order.", "The formation energy is relative to double hcp La, fcc Cu and tetragonal In.", "Our list of phases has no other structure of this formula, so none was compared."], "structure": {"cell": {"a": 5.826, "b": 9.167, "c": 4.327}, "sites": [["La", "2a", 0, 0, 0], ["Cu", "2c", 0.5, 0, 0.5], ["Cu", "4i", 0, 0.3587, 0], ["In", "4f", 0.25, 0.25, 0.5]], "relaxed_in": "r²SCAN", "before_relaxation": {"source": "a guess, made by putting other elements into another crystal's structure, and relaxing or resizing it with learned potentials", "space_group": "Cmmm", "cell": {"a": 5.814, "b": 9.117, "c": 4.285}, "sites": [["La", "2a", 0, 0, 0], ["Cu", "2c", 0.5, 0, 0.5], ["Cu", "4i", 0, 0.3586, 0], ["In", "4f", 0.25, 0.25, 0.5]]}}, "values": {"formation_energy_eV_per_atom": -0.312, "energy_above_hull_meV_per_atom": 28, "cohesive_energy_eV_per_atom": 3.71, "band_gap_eV": 0.0, "states_at_fermi_level_per_eV_per_atom": 0.43, "unenhanced_sommerfeld_coefficient_mJ_per_K2_per_mol_of_atoms": 1.0, "density_g_per_cm3": 8.04, "volume_Å3_per_atom": 19.26, "magnetic_order": "none", "dimensions_of_bonding": 3, "is_polar": false, "nearest_neighbours_Å": {"Cu–Cu": 2.52, "Cu–In": 2.72, "La–Cu": 3.19}, "neighbours": {"La": "10 Cu (4 at 3.19, 2 at 3.29 and 4 at 3.63 Å) and 8 In at 3.47 Å", "Cu1": "4 Cu at 2.52 Å, 4 In at 2.72 Å and 4 La at 3.63 Å [icosahedron]", "Cu2": "3 Cu (2 at 2.52 and 1 at 2.59 Å), 4 In at 2.79 Å and 3 La (2 at 3.19 and 1 at 3.29 Å)", "In": "6 Cu (2 at 2.72 and 4 at 2.79 Å), 2 In at 2.91 Å and 4 La at 3.47 Å [distorted icosahedron]"}, "lowest_mixture_of_other_formulas": [{"formula": "LaCu5In", "space_group": "Pnnm", "share_of_atoms": 0.583, "formation_energy_eV_per_atom": -0.233, "structure_is_from": "the Materials Project"}, {"formula": "LaCuIn3", "space_group": "I4mm", "share_of_atoms": 0.417, "formation_energy_eV_per_atom": -0.489, "structure_is_by_analogy": true}], "energy_above_that_mixture_meV_per_atom": 28}, "notes_on_the_results": {"notes": ["The relaxed crystal is itself among the listed phases, one built by analogy with a form of LaCu₃Al₂.", "No lower state came from starting with parallel or opposed spins."]}, "run_times": {"relaxation_and_ground_state": ["The learned potential PET-MAD, first guess at the structure, which DFT may not use (6 atoms): 12 s on 4 vCPUs (Intel Xeon).", "r²SCAN single point, 10 runs: from 7 s (6 atoms, 256 k-points, light settings) to 27 s (12 atoms, 128 k-points, spin-polarised, light settings) on 4 vCPUs (AMD EPYC), summing to 2.7 min.", "r²SCAN single point, 2 runs (12 atoms, 128 k-points, spin-polarised, light settings): 12 s each on 16 vCPUs (AMD EPYC).", "r²SCAN relaxation (6 atoms, 320 k-points, 5 steps): 27 s on 4 vCPUs (AMD EPYC).", "r²SCAN relaxation (6 atoms, 768 k-points, 4 steps): 12 s on 16 vCPUs (AMD EPYC).", "r²SCAN single point with band energies (6 atoms, 441 k-points, bands at 317 k-points): 9 s on 16 vCPUs (AMD EPYC).", "Together these used 25 vCPU-minutes."]}}